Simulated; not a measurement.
{"formula": "Mg7(HAsO4)4(AsO4)2", "space_group": "P-1", "property": "electric field gradients and quadrupole couplings", "method": {"name": "r²SCAN", "program": "dft", "known_error": "In our tests on 74 crystals, 83 quadrupole couplings of various elements lay typically 10% from the measured ones, and within 25% four times in five, though small ones can be far off."}, "notes": ["The gradients are for atoms at rest. Vzz is the tensor's principal value of largest size. A coupling is the size of eQVzz/h, for the isotope's tabulated quadrupole moment Q (Stone, IAEA, INDC(NDS)-0833, 2021). A site's number counts its element's sites in the structure's order.", "Our tests had no ²H. Where water or a CH₃, NH₃ or NH₄ group turns, a measured coupling is an average, and can be far smaller.", "The remaining notes are on the crystal's structure and ground state.", "The gap in r²SCAN is typically 20 to 30% too narrow, by our tests."], "caution": "Some of these results are doubtful; see the notes after them.", "values": {"sites": {"Mg1": {"Vzz_1e21_V_per_m2": 1.78, "asymmetry": 0.63, "isotope": "25Mg", "quadrupole_coupling_size_MHz": 8.58, "highest_NQR_line_MHz": 2.42}, "Mg2": {"Vzz_1e21_V_per_m2": 0.97, "asymmetry": 0.17, "isotope": "25Mg", "quadrupole_coupling_size_MHz": 4.69, "highest_NQR_line_MHz": 1.4}, "Mg3": {"Vzz_1e21_V_per_m2": 1.46, "asymmetry": 0.51, "isotope": "25Mg", "quadrupole_coupling_size_MHz": 7.01, "highest_NQR_line_MHz": 2.01}, "Mg4": {"Vzz_1e21_V_per_m2": 0.95, "asymmetry": 0.51, "isotope": "25Mg", "quadrupole_coupling_size_MHz": 4.57, "highest_NQR_line_MHz": 1.31}, "H1": {"Vzz_1e21_V_per_m2": 1.5, "asymmetry": 0.38, "isotope": "2H", "quadrupole_coupling_size_MHz": 0.103, "highest_NQR_line_MHz": 0.087}, "H2": {"Vzz_1e21_V_per_m2": 2.41, "asymmetry": 0.18, "isotope": "2H", "quadrupole_coupling_size_MHz": 0.166, "highest_NQR_line_MHz": 0.132}, "As1": {"Vzz_1e21_V_per_m2": 2.0, "asymmetry": 0.64, "Vzz_axis": "at 68° to its shortest bond (to O)", "isotope": "75As", "quadrupole_coupling_size_MHz": 15.0, "highest_NQR_line_MHz": 8.01}, "As2": {"Vzz_1e21_V_per_m2": 9.49, "asymmetry": 0.23, "Vzz_axis": "towards a neighbouring O", "isotope": "75As", "quadrupole_coupling_size_MHz": 71.4, "highest_NQR_line_MHz": 36.0}, "As3": {"Vzz_1e21_V_per_m2": 8.99, "asymmetry": 0.25, "Vzz_axis": "towards a neighbouring O", "isotope": "75As", "quadrupole_coupling_size_MHz": 67.6, "highest_NQR_line_MHz": 34.2}, "O1": {"Vzz_1e21_V_per_m2": 13.5, "asymmetry": 0.17, "isotope": "17O", "quadrupole_coupling_size_MHz": 8.33, "highest_NQR_line_MHz": 2.48}, "O2": {"Vzz_1e21_V_per_m2": 12.9, "asymmetry": 0.3, "isotope": "17O", "quadrupole_coupling_size_MHz": 7.99, "highest_NQR_line_MHz": 2.36}, "O3": {"Vzz_1e21_V_per_m2": 12.4, "asymmetry": 0.32, "isotope": "17O", "quadrupole_coupling_size_MHz": 7.7, "highest_NQR_line_MHz": 2.27}, "O4": {"Vzz_1e21_V_per_m2": 12.9, "asymmetry": 0.27, "isotope": "17O", "quadrupole_coupling_size_MHz": 8.01, "highest_NQR_line_MHz": 2.37}, "O5": {"Vzz_1e21_V_per_m2": -11.4, "asymmetry": 0.92, "isotope": "17O", "quadrupole_coupling_size_MHz": 7.08, "highest_NQR_line_MHz": 1.9}, "O6": {"Vzz_1e21_V_per_m2": 13.8, "asymmetry": 0.29, "isotope": "17O", "quadrupole_coupling_size_MHz": 8.56, "highest_NQR_line_MHz": 2.53}, "O7": {"Vzz_1e21_V_per_m2": 13.6, "asymmetry": 0.33, "isotope": "17O", "quadrupole_coupling_size_MHz": 8.39, "highest_NQR_line_MHz": 2.47}, "O8": {"Vzz_1e21_V_per_m2": -13.6, "asymmetry": 0.75, "isotope": "17O", "quadrupole_coupling_size_MHz": 8.44, "highest_NQR_line_MHz": 2.33}, "O9": {"Vzz_1e21_V_per_m2": 13.1, "asymmetry": 0.14, "isotope": "17O", "quadrupole_coupling_size_MHz": 8.11, "highest_NQR_line_MHz": 2.42}, "O10": {"Vzz_1e21_V_per_m2": 13.0, "asymmetry": 0.26, "isotope": "17O", "quadrupole_coupling_size_MHz": 8.03, "highest_NQR_line_MHz": 2.38}, "O11": {"Vzz_1e21_V_per_m2": 14.1, "asymmetry": 0.23, "isotope": "17O", "quadrupole_coupling_size_MHz": 8.75, "highest_NQR_line_MHz": 2.6}, "O12": {"Vzz_1e21_V_per_m2": 13.5, "asymmetry": 0.28, "isotope": "17O", "quadrupole_coupling_size_MHz": 8.36, "highest_NQR_line_MHz": 2.47}}}, "structure": {"cell": {"a": 6.654, "b": 8.034, "c": 9.745, "alpha": 104.77, "beta": 107.96, "gamma": 101.11}, "sites": [["Mg", "1a", 0, 0, 0], ["Mg", "2i", 0.0557, 0.7096, 0.5146], ["Mg", "2i", 0.2758, 0.8059, 0.2865], ["Mg", "2i", 0.3822, 0.4598, 0.1104], ["H", "2i", 0.174, 0.8759, 0.8033], ["H", "2i", 0.3592, 0.4148, 0.5677], ["As", "2i", 0.0912, 0.5803, 0.8292], ["As", "2i", 0.2292, 0.1544, 0.7802], ["As", "2i", 0.4076, 0.2318, 0.3709], ["O", "2i", 0.0075, 0.185, 0.6604], ["O", "2i", 0.0595, 0.5431, 0.6448], ["O", "2i", 0.1161, 0.8001, 0.9082], ["O", "2i", 0.1323, 0.5465, 0.1591], ["O", "2i", 0.1975, 0.9247, 0.7176], ["O", "2i", 0.2202, 0.192, 0.9566], ["O", "2i", 0.2516, 0.0352, 0.233], ["O", "2i", 0.2586, 0.2988, 0.4833], ["O", "2i", 0.3193, 0.5286, 0.916], ["O", "2i", 0.3689, 0.7889, 0.5027], ["O", "2i", 0.4673, 0.2517, 0.77], ["O", "2i", 0.4723, 0.3976, 0.305]], "relaxed_in": "r²SCAN", "starting_structure": "a measured one from the Crystallography Open Database"}, "ground_state": {"method": "r²SCAN", "program": "dft", "energy_above_hull_meV_per_atom": 0, "magnetic_order": "none"}, "notes_on_the_results": {"notes": ["By Löwdin's projections, As1's p orbital along the axis of Vzz holds 0.66 electrons, and the two across it 0.66 each on average; As2's p orbital along the axis of Vzz holds 0.66 electrons, and the two across it 0.66 each on average; As3's p orbital along the axis of Vzz holds 0.67 electrons, and the two across it 0.66 each on average. These counts move charge from anions to cations, so they compare only between sites with like neighbours, and to about 0.03 electron. In our tests an imbalance of under 0.2 electron followed the gradient poorly.", "Where the asymmetry is near 1, Vzz's sign and axis say little."]}, "run_times": {"this_property": ["r²SCAN single point with electric field gradients (41 atoms, 96 k-points): 25 s on 16 vCPUs (AMD EPYC).", "r²SCAN single point (41 atoms, 96 k-points): 37 s on 16 vCPUs (AMD EPYC).", "Together these used 17 vCPU-minutes."]}}